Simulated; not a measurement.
{"step": "cyclo[CH2CH2CHCHCH]* → CpH* + H*", "abbreviations": {"CpH": "cyclopentadiene, C5H6"}, "face": "TiN(100)", "about": "Part of a network of reactions for the thermal atomic layer deposition of TiN on itself. The slab was cut from the crystal at rev-vdW-DF2's lattice (a = 4.230 Å), and is 6.4 Å thick, with its lowest 50% of atoms held and N and Ti outermost. In rev-vdW-DF2 it had the lowest surface energy of 6 endings with the film's own formula, of 6 low-index faces that aren't polar, each in its smallest cell. In rev-vdW-DF2's tests of this slab with Cl, CO and an adatom, a finer k-mesh than the energies' moved an energy of adsorption by up to 0.03 eV (1.4%), a wider cell (where the site was the same) by 0.010 eV (0.5%), and more held layers by 0.12 eV (6.2%), where the percentages are of those energies' mean size. Its low work function can bring the program's warning of density in the vacuum, but 7.5 Å more vacuum moved the energies of NH₃, NH₂ and Br by under 0.001 eV (0.1% of their binding). Vibrations are taken on a rigid slab, so by the reduced mass the stretch of a bond to one of its N, other than H's, can be a quarter or more too low.", "method": "Plane-wave PAW DFT in our DFT code. rev-vdW-DF2 made the structures and vibrations, from starts that learned potentials proposed, and r²SCAN+rVV10, optB88-vdW and RPBE are single points on those structures. optB88-vdW is close kin to rev-vdW-DF2, so their agreement shows little, and RPBE has no dispersion, so it binds large fragments too weakly. A star marks what is adsorbed. Each fragment is alone in its cell on a clean face, where a film that grows is crowded and rough. Energies are electronic, with no zero-point energy unless they say so. The slab is Ti48N48, with its lowest 48 atoms held, in a cell of 1.07 nm² by 25 Å, with a dipole correction. Its k-mesh is 2×2 shifted for structures and 3×3 for energies, which are extrapolated from a Gaussian smearing of 0.2 eV. Each energy had a search for lower electronic states. rev-vdW-DF2's also tested for a magnet, and the other methods have spin only where it found one. Wavenumbers are with the slab held still, so by the reduced mass the stretch of a bond to one of its atoms is too low, by up to about half where that atom is much the lighter. Reactants and products are each at their lowest found, and apart, from runs that aren't among those timed here. Atoms count as bonded within 1.22 times the sum of their covalent radii plus 0.1 Å, and hollows of different stacking aren't told apart.", "search": "The learned potential PET-MAD began 18 scans and 40 guesses with the bonds half made, and refined the lowest, which it also tried at 24 other places. Another learned potential climbed from 32 copies of the lowest tops. DFT tried 3 of the lowest paths, and a lower one may exist. Moves between sites and conformers are taken to be faster than the step. One calculator jumped between all these structures, which is the likely cause of any warning on its trajectory's energy.", "known_errors": ["Against 15 barriers of small molecules on Ru, Rh, Ir and NiAl, derived from measurements (three are those of functionals that match molecular beams, one of them RPBE), the mean absolute error was 0.41 eV (46% of the mean size) in rev-vdW-DF2, 0.50 (55%) in r²SCAN+rVV10, 0.35 (39%) in optB88-vdW and 0.16 (18%) in RPBE. On average rev-vdW-DF2 put the 7 from the gas 0.56 eV (77%) too low, the 5 splittings on the surface 0.29 eV (31%) too low and the 3 recombinations 0.28 eV (22%) too high. In rev-vdW-DF2, 29 differences between them of over 0.2 eV (0.87 on average) were 58% off, and 86% had the right sign. So rev-vdW-DF2 missed our pass mark (0.2 eV and 25%, with differences under 50% off and 85% right in sign). RPBE met it. Trends between faces are barely tested. No measured case had a halogen, a precursor or a large ligand, or was on Mo or a silicide.", "A random 162 steps were searched again on PET-MAD alone, about three times as hard and from another seed. In rev-vdW-DF2 its top was over 0.1 eV lower (about 14% of a typical barrier) in 24, and that much higher in 11. Only 10 of the lower ones were converged saddles that lead to the products, and those were at most 0.5 eV lower.", "As a test of the program alone, VASP made r²SCAN+rVV10 single points on the same structures for 1099 steps of smaller fragments without spin. Its barriers differed from our DFT code's by a mean 0.004 eV (0.6% of their mean size), and by at most 0.03."], "outcome": "The top is a saddle that was converged on DFT's forces, with a negative curvature along its mode. DFT relaxations from its two sides gave the structures before and after it. Those could stop at 0.05 eV/Å, so either may be a shelf and no true minimum.", "top_above_the_reactants_eV": {"rev-vdW-DF2": 1.19, "r²SCAN+rVV10": 1.31, "optB88-vdW": 1.18, "RPBE": 1.01, "range": "0.30 eV, 26% of their mean size (0.13 eV without RPBE)"}, "reaction_energy_eV": {"rev-vdW-DF2": 0.91, "r²SCAN+rVV10": 0.97, "optB88-vdW": 0.87, "RPBE": 0.78, "range": "0.19 eV, 22% of their mean size (0.10 eV without RPBE)", "signs": "agree"}, "rates": {"about": "By transition-state theory, at kT/h over the highest in free energy of the top and the two sides, with no tunnelling, diffusion or count of equivalent paths. Where two fragments meet, a constant is per site, and is to be multiplied by both coverages. The adsorbate's atoms vibrate harmonically on a rigid slab, with imaginary modes and those under 50 cm⁻¹ raised to that, which understates the entropy of what is loosely bound.", "°C": [200, 300, 400], "forward": {"rev-vdW-DF2_zero_point_change_to_the_top_eV": -0.15, "rev-vdW-DF2_prefactor_over_the_top_at_300_°C_per_s": "1.8e+13", "log10_rate_constant_per_s": {"rev-vdW-DF2": [2.1, 4.1, 5.5], "r²SCAN+rVV10": [0.8, 3.0, 4.6], "optB88-vdW": [2.3, 4.2, 5.7], "RPBE": [4.1, 5.7, 6.9], "range": [3.3, 2.7, 2.3], "range_without_RPBE": [1.5, 1.2, 1.1]}}, "backward": {"rev-vdW-DF2_zero_point_change_to_the_top_eV": -0.01, "rev-vdW-DF2_prefactor_over_the_top_at_300_°C_per_s": "1.3e+12", "log10_rate_constant_per_s": {"rev-vdW-DF2": [9.3, 9.8, 10.1], "r²SCAN+rVV10": [8.5, 9.2, 9.6], "optB88-vdW": [9.0, 9.5, 9.9], "RPBE": [9.8, 10.2, 10.5], "range": [1.3, 1.0, 0.9], "range_without_RPBE": [0.8, 0.6, 0.5]}}}, "in_rev-vdW-DF2": {"apart": {"cyclo[CH2CH2CHCHCH]*": "C to 1 Ti (×2)", "CpH*": "no bond to the slab", "H*": "H to 1 Ti"}, "along_the_path": {"before": {"eV_against_the_top_on_the_structures_mesh": -1.02, "parting_C5–H6_Å": 1.13, "bonded": "C to 1 Ti"}, "top": {"eV_against_the_top_on_the_structures_mesh": 0.0, "parting_C5–H6_Å": 1.94, "bonded": "H to 1 Ti; C to 1 Ti"}, "after": {"eV_against_the_top_on_the_structures_mesh": -0.09, "parting_C5–H6_Å": 2.71, "bonded": "H to 1 Ti"}}, "at_the_top": {"bonds_to_the_slab_Å": {"H6–Ti(s)": [1.82], "C11–Ti(s)": [2.6]}, "own_bonds_Å": {"C1–C3": 1.43, "C3–C5": 1.38, "C5–C8": 1.5, "C1–C11": 1.39, "C8–C11": 1.51}, "bader_charge_e": -0.51, "bader_charges_e": {"C1": -0.06, "C3": -0.03, "C5": -0.01, "C8": 0.03, "C11": -0.19}, "work_function_eV": {"clean": 3.17, "with_it": 3.32}, "d_band_centre_of_the_bonded_atoms_when_clean_eV": 0.79, "largest_move_of_a_slab_atom_Å": 0.15, "wavenumbers_cm-1": "287i 58 84 87 148 179 246 477 551 629 670 710 779 803 814 850 913 923 956 1039 1056 1076 1087 1228 1260 1275 1359 1381 1437 1499 2868 3003 3064 3094 3108 3141", "structure_Å": "C1 0.00 0.00 2.73; H2 -0.21 1.05 2.52; C3 1.22 -0.49 3.28; H4 2.12 0.10 3.44; C5 1.11 -1.85 3.46; H6 1.74 -2.68 1.82; H7 1.83 -2.50 3.95; C8 -0.33 -2.25 3.23; H9 -0.46 -3.20 2.70; H10 -0.81 -2.36 4.22; C11 -0.92 -1.03 2.56; H12 -1.99 -0.88 2.44; Ti(s) 1.73 -2.74 0.00; Ti(s) -0.75 -1.07 -0.04"}}, "run_times": ["a search for a fragment's poses with the learned potential PET-MAD (108 atoms): 620 s on 16 vCPUs (AMD EPYC).", "a search for a step's saddles with the learned potential PET-MAD (108 atoms): 745 s on 16 vCPUs (AMD EPYC).", "rev-vdW-DF2 search for a saddle and its ends in our DFT code, with the learned potential PET-MAD choosing the steps (108 atoms): 775 s on 16 vCPUs (AMD EPYC).", "rev-vdW-DF2 relaxation of a slab in our DFT code (96 atoms): 72 s on 16 vCPUs (Intel Xeon).", "rev-vdW-DF2 single point on a slab in our DFT code, with a search for lower electronic states, 3 runs (96 to 108 atoms): 53 to 421 s each on 16 vCPUs (AMD EPYC, Intel Xeon).", "r²SCAN+rVV10 single point on a slab in our DFT code, with a search for lower electronic states, 2 runs (96 to 108 atoms): 141 to 187 s each on 16 vCPUs (AMD EPYC).", "optB88-vdW single point on a slab in our DFT code, with a search for lower electronic states, 2 runs (96 to 108 atoms): 53 to 86 s each on 16 vCPUs (AMD EPYC).", "RPBE single point on a slab in our DFT code, with a search for lower electronic states, 2 runs (96 to 108 atoms): 54 to 125 s each on 16 vCPUs (AMD EPYC, Intel Xeon).", "searches for saddles and their ends with a learned potential, and not DFT (108 atoms): 13 s on one shared H100.", "rev-vdW-DF2 force constants of an adsorbate by finite differences in our DFT code, 2 runs (108 atoms): 521 to 1,132 s each on 16 vCPUs (AMD EPYC, Intel Xeon)."]}